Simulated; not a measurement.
{"formula": "Ba2NiIr", "space_group": "R3m", "property": "plasma frequency and Fermi velocity", "method": {"name": "r²SCAN+rVV10", "program": "The DFT code and BoltzTraP2 26.3.1", "known_error": "In our tests on 28 metals, its plasma frequencies missed the measured ones by 13% in the median and were mostly too high, most of all in the magnets Fe and FeSn, at 1.7 and 2.6 times the measured."}, "notes": ["BoltzTraP2 interpolated the bands from 169 irreducible k-points. The sums over the Fermi surface are at 300 K, without spin–orbit coupling. The plasma frequency is Drude's, unscreened. All electrons are taken to have one mean free path λ, which isn't calculated. Correlations that make electrons heavier are left out.", "These are the figures of the magnetic order that is given, and can change much with that order.", "The remaining notes are on the crystal's structure and ground state.", "r²SCAN+rVV10 can give a metal moments that are too large, or that the real one lacks, and can choose the wrong order."], "caution": "The crystal's structure or ground state is in some doubt; see the notes after the results.", "values": {"plasma_frequency_eV": 2.23, "rms_fermi_velocity_1e5_m_per_s": 4.36, "resistivity_times_mean_free_path_1e-16_ohm_m2": 45.3, "lowest_plasma_frequency_eV": 1.52, "highest_plasma_frequency_eV": 2.51, "resistivity_times_mean_free_path_along_best_axis_1e-16_ohm_m2": 34.7, "resistivity_times_mean_free_path_along_worst_axis_1e-16_ohm_m2": 115, "spin_polarisation_of_current_percent": 48}, "structure": {"cell": {"a": 4.25, "c": 25.338}, "sites": [["Ba", "3a", 0, 0, 0], ["Ba", "3a", 0, 0, 0.1617], ["Ni", "3a", 0, 0, 0.4141], ["Ir", "3a", 0, 0, 0.7476]], "relaxed_in": "r²SCAN+rVV10", "starting_structure": "a calculated one from the Open Quantum Materials Database"}, "ground_state": {"method": "r²SCAN+rVV10", "program": "dft", "energy_above_hull_meV_per_atom": 16, "magnetic_order": "ferromagnetic", "kind_of_order_is_decided_in_this_method": false}, "notes_on_the_results": {"notes": ["The plasma frequency is 2.51 eV in the ab plane and 1.52 along c, with a root mean square of 2.23.", "The resistivity times λ is 34.7 × 10⁻¹⁶ Ω m² in the ab plane and 115 along c, with a harmonic mean of 45.3.", "The mean plasma frequency is 1.92 eV for the majority spin and 1.14 eV for the minority spin, which add in squares. In these sums the two spins have 0.24 and 0.09 states per eV and atom, with root-mean-square velocities of 4.44 and 4.18 × 10⁵ m/s. With one relaxation time, the current's spin polarisation is 48%, in favour of the majority spin.", "The remaining notes are on the crystal's structure and ground state.", "The magnetic order is undecided, since a rougher run with opposed spins, which are slight within the atomic spheres, ended near or below parallel spins and wasn't followed up.", "Spin–orbit coupling takes the ground state's density of states at the Fermi level from 0.36 to 0.45 per eV per atom."]}, "run_times": {"this_property": ["r²SCAN+rVV10 single point with band energies, 3 runs (4 atoms, 2,048 k-points, spin-polarised): from 34 s (bands at 66 k-points) to 39 s (bands at 320 k-points) on 16 vCPUs (AMD EPYC), summing to 1.9 min.", "BoltzTraP2, band interpolation and Boltzmann transport, 2 runs (4 atoms, 8 bands): 7 s (66 irreducible k-points) and 8 s (169 irreducible k-points) on 4 vCPUs (AMD EPYC).", "Together these used 31 vCPU-minutes."]}}